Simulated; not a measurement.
{"formula": "InGa7O12", "space_group": "P-1", "property": "Seebeck coefficient against doping and temperature", "of": {"carriers": "electrons"}, "method": {"name": "Boltzmann equation at a constant relaxation time, on r²SCAN's bands with spin–orbit coupling", "program": "The DFT code and BoltzTraP2 26.3.1", "known_error": "In our only tests with gaps over 1 eV in r²SCAN, on three oxides and TiCoSb, whose gaps reach 2.2 eV, it fell short of all 14 measured coefficients, typically by a third. Our checks add no k-points between the lines that a note describes, so a value can occasionally be off by several times what they show, above all where many bands cross near an edge, as in a supercell."}, "notes": ["Each mass is that of one parabolic band with as many electrons and the same conductivity or Seebeck coefficient.", "The values without an axis are for grains of all orientations side by side. In so low a symmetry the axes are the conductivity's principal ones, which are found anew at each doping and temperature.", "While one sign of carrier conducts, the coefficient depends on how the relaxation time changes with energy, and not on its length. The second set of values has scattering in proportion to the density of states, which in doped crystals missed measurements by more, nearly always falling short, and sometimes had the wrong sign.", "The highest power factor is sought among the dopings of 10¹⁷ to 10²¹ per cm³ that give the coefficient the carriers' own sign, and leave the Fermi level within 0.5 eV of the gap.", "Doping only moves the Fermi level in the static crystal's bands, which is crude at 10²¹ per cm³. Phonon drag and polarons are left out, and whether the crystal can be so doped or so heated isn't calculated.", "The remaining notes are on the crystal's structure and ground state.", "The gap in r²SCAN is typically 20 to 30% too narrow, by our tests."], "caution": "Some of these results are doubtful; see the notes after them.", "values": {"net_doping_per_cm3": [1e+18, 1e+19, 1e+20, 1e+21], "seebeck_coefficient_microvolt_per_K": {"300 K": [-319, -140, -37, null], "600 K": [-409, -218, -73, null], "900 K": [-463, -268, -105, null]}, "seebeck_coefficient_with_scattering_by_density_of_states_microvolt_per_K": {"300 K": [-274, -103, -20, null], "600 K": [-360, -173, -42, null], "900 K": [-411, -219, -65, null]}, "seebeck_coefficient_by_axis_microvolt_per_K": {"best conducting": {"300 K": [-319, -140, -37, null], "600 K": [-408, -218, -73, null], "900 K": [-462, -268, -104, null]}, "second": {"300 K": [-319, -140, -37, null], "600 K": [-409, -218, -73, null], "900 K": [-463, -269, -105, null]}, "third": {"300 K": [-318, -140, -37, null], "600 K": [-408, -218, -73, null], "900 K": [-462, -268, -104, null]}}, "conductivity_over_relaxation_time_1e18_per_ohm_m_s": {"300 K": [0.11, 1.1, 9.5, null], "600 K": [0.1, 1.0, 9.4, null], "900 K": [0.1, 0.99, 9.2, null]}, "conductivity_over_relaxation_time_by_axis_1e18_per_ohm_m_s": {"best conducting": {"300 K": [0.11, 1.1, 9.7, null], "600 K": [0.11, 1.0, 9.5, null], "900 K": [0.1, 1.0, 9.3, null]}, "second": {"300 K": [0.11, 1.1, 9.5, null], "600 K": [0.1, 1.0, 9.4, null], "900 K": [0.1, 0.99, 9.2, null]}, "third": {"300 K": [0.11, 1.0, 9.4, null], "600 K": [0.1, 1.0, 9.2, null], "900 K": [0.099, 0.98, 9.1, null]}}, "fermi_level_above_the_conduction_band_bottom_eV": {"300 K": [-0.03, 0.06, 0.28, null], "600 K": [-0.11, 0.02, 0.28, null], "900 K": [-0.22, -0.03, 0.26, null]}, "conductivity_mass_in_electron_masses": {"300 K": [0.26, 0.27, 0.3, null], "600 K": [0.27, 0.27, 0.3, null], "900 K": [0.28, 0.28, 0.31, null]}, "seebeck_mass_in_electron_masses": {"300 K": [0.25, 0.26, 0.27, null], "600 K": [0.26, 0.26, 0.27, null], "900 K": [0.26, 0.26, 0.27, null]}, "highest_power_factor_over_relaxation_time_1e10_W_per_m_K2_s": {"300 K": 2.1, "600 K": 5.7, "900 K": 10}, "doping_at_that_power_factor_per_cm3": {"300 K": 1e+19, "600 K": 3e+19, "900 K": 6e+19}, "seebeck_coefficient_at_that_power_factor_microvolt_per_K": {"300 K": -132, "600 K": -132, "900 K": -134}, "gap_of_these_bands_eV": 2.79}, "structure": {"cell": {"a": 7.648, "b": 7.747, "c": 8.508, "alpha": 72.23, "beta": 75.52, "gamma": 67.08}, "sites": [["In", "2i", 0.0227, 0.2895, 0.2882], ["Ga", "2i", 0.0923, 0.0959, 0.7071], ["Ga", "2i", 0.1645, 0.6662, 0.0469], ["Ga", "2i", 0.2274, 0.4593, 0.4589], ["Ga", "2i", 0.2801, 0.0402, 0.0355], ["Ga", "2i", 0.3498, 0.8414, 0.4509], ["Ga", "2i", 0.4175, 0.4071, 0.7948], ["Ga", "2i", 0.4774, 0.2107, 0.2099], ["O", "2i", 0.0352, 0.3173, 0.536], ["O", "2i", 0.0561, 0.2724, 0.0384], ["O", "2i", 0.1259, 0.8711, 0.1334], ["O", "2i", 0.1369, 0.8988, 0.6093], ["O", "2i", 0.2163, 0.4606, 0.6877], ["O", "2i", 0.2259, 0.4456, 0.2201], ["O", "2i", 0.3023, 0.0197, 0.8104], ["O", "2i", 0.3021, 0.0537, 0.2687], ["O", "2i", 0.3708, 0.6182, 0.8786], ["O", "2i", 0.3724, 0.6361, 0.3702], ["O", "2i", 0.4452, 0.2248, 0.4411], ["O", "2i", 0.4649, 0.1912, 0.973]], "relaxed_in": "r²SCAN", "starting_structure": "an ordered model of a disordered alloy, made by putting other elements into a structure from the Materials Project or the Crystallography Open Database and relaxing it with the learned potential PET-OMat"}, "ground_state": {"method": "r²SCAN", "program": "dft", "energy_above_hull_meV_per_atom": 7, "magnetic_order": "none"}, "notes_on_the_results": {"notes": ["The bands have a gap of 2.79 eV, against a gap of 2.79 eV without spin–orbit coupling.", "Within 0.3 eV of their bottom, the conduction bands have minima at Γ (one valley).", "The sums count the calculated bands' states within 1.2 eV of the band edges, with BoltzTraP2's limit on the Fermi function's argument (fd._FD_XMAX) set to 60. For the second set, our script finds the mean squared velocity at each energy in bins of 0.005 meV, on up to eight randomly shifted k-meshes.", "BoltzTraP2 interpolated the bands from 955 k-points that symmetry leaves distinct, and misses further points near the edges by about 1 meV. The crystal's lattice planes lie up to 8.0 Å apart, so each k-point near a band edge was put on a line of 16 across the zone, at right angles to those planes. As a check, the sums were repeated with lines of half as many, and with a Fourier series that is smoother from one line to the next, each time with other random shifts. That changes the given tables of Seebeck coefficients and conductivities by 4% or less, with a coefficient's size taken as at least 86 μV/K and at most 500.", "A null Seebeck coefficient at one doping is where the Fermi level would lie over 0.5 eV beyond the gap, which wasn't calculated."]}, "run_times": {"this_property": ["r²SCAN+SOC single point with band energies, 10 runs (40 atoms, 3×3×3 k-mesh): from 82 s (bands at 51 k-points) to 3.3 min (bands at 112 k-points) on 16 vCPUs, summing to 24 min.", "BoltzTraP2, band interpolation and Boltzmann transport, 3 runs (40 atoms, 22 bands): from 30 s (627 irreducible k-points) to 33 s (955 irreducible k-points) on 4 vCPUs (AMD EPYC), summing to 94 s.", "BoltzTraP2, band interpolation and search for valleys (40 atoms, 22 bands, 287 irreducible k-points): 4 s on 4 vCPUs (AMD EPYC).", "Together these used 6.6 vCPU-hours."]}}